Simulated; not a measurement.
{"formula": "CaScInCl6", "space_group": "P-31c", "property": "band gap", "method": {"name": "HSE06, without phonons or spin–orbit coupling, but for the values that name the coupling", "program": "dft", "known_error": "In our tests on 31 oxides and halides of Zn, Cd, Ga, In, Ge, Sn or Sb, HSE06's gap was nearly always narrower than the measured one, by 0.55 eV on average."}, "values": {"band_gap_eV": 3.55, "gap_type": "indirect", "valence_top_at": "Γ", "conduction_bottom_at": "M", "least_direct_gap_eV": 3.7, "least_direct_gap_at": "Γ", "band_gap_with_spin_orbit_eV": 3.54}, "structure": {"cell": {"a": 6.859, "c": 12.925}, "sites": [["Ca", "2c", "1/3", "2/3", 0.25], ["Sc", "2d", "2/3", "1/3", 0.25], ["In", "2b", 0, 0, 0], ["Cl", "12i", 0.0247, 0.3863, 0.6371]], "relaxed_in": "r²SCAN+rVV10", "starting_structure": "a calculated one from the Alexandria database"}, "ground_state": {"method": "r²SCAN+rVV10", "program": "dft", "energy_above_hull_meV_per_atom": 21, "band_gap_eV": 2.67, "magnetic_order": "none"}, "notes_on_the_results": {"notes": ["The gap with spin–orbit coupling is HSE06's, less the 0.01 eV that the coupling takes from the gap in r²SCAN on this structure."]}, "run_times": {"this_property": ["HSE06 single point with band energies (18 atoms, 32 k-points, bands at 2 k-points): 33 s on 16 vCPUs (AMD EPYC).", "r²SCAN single point, 2 runs (18 atoms): 19 s (32 k-points) and 22 s (75 k-points) on 4 vCPUs (Intel Xeon).", "r²SCAN single point with band energies (18 atoms, 32 k-points, bands at 25 k-points): 15 s on 16 vCPUs (Intel Xeon).", "r²SCAN single point with band energies (18 atoms, 32 k-points, bands at 9 k-points): 23 s on 4 vCPUs (Intel Xeon).", "r²SCAN+SOC single point with band energies (18 atoms, 32 k-points, with a search for the band edges over many further k-points): 21 s on 16 vCPUs (Intel Xeon).", "Together these used 23 vCPU-minutes.", "Of these, the runs added for a study of the band edges with spin–orbit coupling (methods run: r²SCAN, r²SCAN+SOC) used 14 vCPU-minutes.", "A calculation may also rest on runs that weren't added for it."]}}